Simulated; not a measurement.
{"series": "Permittivity and gap: a (hkl) superlattice of anatase TiO₂ and HfO₂, with 2 and 2 planes of cations in turn, stress-free", "what_changes": "the layers' plane", "about": "These values are gathered from the members' own records, and the series may have further members that aren't given here. A pair of members is compared in the methods that have both. The methods disagree on it if two put it in opposite orders, each by more than any stated margin, and it's otherwise too close to tell if one is within that margin. Signs are counted likewise. A percentage is null where the mean size is within the margin. Agreement between methods doesn't show that they're right.", "quantities": [{"quantity": "1000 over the static permittivity normal to the layers", "methods_and_checks": ["DFT in VASP at 0 K, in small ordered cells, from structures that the learned potential PET-MAD proposed. Each functional has its own relaxations. A ferroelectric cell's permittivity is that of one frozen domain. So a dopant or strain that makes it more polar can lower it here, and yet raise it at room temperature, by bringing the Curie point nearer. No such permittivity has a check against measurements. Of the checks against measurements that bear on such cells, r²SCAN+rVV10 passed 1 and missed 2, as the members' records say. None was of a superlattice."], "members": [{"member": "(001)", "r²SCAN+rVV10": 60.1, "PBEsol": 57.9, "LDA": 60.5}, {"member": "(100)", "note": "Its own record lists a doubt.", "r²SCAN+rVV10": 41.6, "PBEsol": 40.4, "LDA": 42.1}], "agreement": {"margin": 0.6, "all methods": {"on_each_member's_sign": {"agree": 2, "disagree": 0}, "on_each_pair's_order": {"agree": 1, "disagree": 0}}, "PBEsol against r²SCAN+rVV10": {"on_each_member's_sign": {"agree": 2, "disagree": 0}, "on_each_pair's_order": {"agree": 1, "disagree": 0}, "mean_difference": -1.7, "mean_absolute_difference_as_percent_of_the_mean_size": 3.3, "mean_absolute_difference_in_changes_between_members_as_percent_of_their_mean_size": 5.4}, "LDA against r²SCAN+rVV10": {"on_each_member's_sign": {"agree": 2, "disagree": 0}, "on_each_pair's_order": {"agree": 1, "disagree": 0}, "mean_difference": 0.45, "mean_absolute_difference_as_percent_of_the_mean_size": 0.9, "mean_absolute_difference_in_changes_between_members_as_percent_of_their_mean_size": 0.5}}}, {"quantity": "1000 over the mean static permittivity", "methods_and_checks": ["DFT in VASP at 0 K, in small ordered cells, from structures that the learned potential PET-MAD proposed. Each functional has its own relaxations. A ferroelectric cell's permittivity is that of one frozen domain. So a dopant or strain that makes it more polar can lower it here, and yet raise it at room temperature, by bringing the Curie point nearer. No such permittivity has a check against measurements. Of the checks against measurements that bear on such cells, r²SCAN+rVV10 passed 1 and missed 2, as the members' records say. None was of a superlattice."], "members": [{"member": "(001)", "r²SCAN+rVV10": 35.1, "PBEsol": 32.6, "LDA": 35.1}, {"member": "(100)", "note": "Its own record lists a doubt.", "r²SCAN+rVV10": 21.0, "PBEsol": 26.8, "LDA": 23.9}], "agreement": {"margin": 0.5, "all methods": {"on_each_member's_sign": {"agree": 2, "disagree": 0}, "on_each_pair's_order": {"agree": 1, "disagree": 0}}, "PBEsol against r²SCAN+rVV10": {"on_each_member's_sign": {"agree": 2, "disagree": 0}, "on_each_pair's_order": {"agree": 1, "disagree": 0}, "mean_difference": 1.65, "mean_absolute_difference_as_percent_of_the_mean_size": 14.8, "mean_absolute_difference_in_changes_between_members_as_percent_of_their_mean_size": 58.9}, "LDA against r²SCAN+rVV10": {"on_each_member's_sign": {"agree": 2, "disagree": 0}, "on_each_pair's_order": {"agree": 1, "disagree": 0}, "mean_difference": 1.45, "mean_absolute_difference_as_percent_of_the_mean_size": 5.2, "mean_absolute_difference_in_changes_between_members_as_percent_of_their_mean_size": 20.6}}}, {"quantity": "the permittivity between fields of ±1 MV/cm normal to the layers", "methods_and_checks": ["DFT in VASP at 0 K, in small ordered cells, from structures that the learned potential PET-MAD proposed. Each functional has its own relaxations. Of the checks against measurements that bear on such cells, r²SCAN+rVV10 passed none and missed 1, as the members' records say. None was of a superlattice."], "members": [{"member": "(001)", "r²SCAN+rVV10": 16.7, "PBEsol": 17.3, "LDA": 16.5}, {"member": "(100)", "note": "Its own record lists a doubt.", "r²SCAN+rVV10": 24.0, "PBEsol": 24.8, "LDA": 23.7}], "agreement": {"margin": 0.7, "all methods": {"on_each_member's_sign": {"agree": 2, "disagree": 0}, "on_each_pair's_order": {"agree": 1, "disagree": 0}}, "PBEsol against r²SCAN+rVV10": {"on_each_member's_sign": {"agree": 2, "disagree": 0}, "on_each_pair's_order": {"agree": 1, "disagree": 0}, "mean_difference": 0.7, "mean_absolute_difference_as_percent_of_the_mean_size": 3.4, "mean_absolute_difference_in_changes_between_members_as_percent_of_their_mean_size": 2.7}, "LDA against r²SCAN+rVV10": {"on_each_member's_sign": {"agree": 2, "disagree": 0}, "on_each_pair's_order": {"agree": 1, "disagree": 0}, "mean_difference": -0.25, "mean_absolute_difference_as_percent_of_the_mean_size": 1.2, "mean_absolute_difference_in_changes_between_members_as_percent_of_their_mean_size": 1.4}}}, {"quantity": "the gap, in eV", "methods_and_checks": ["DFT in VASP at 0 K, in small ordered cells, from structures that the learned potential PET-MAD proposed. Each functional has its own relaxations, but for the hybrids and any G₀W₀, which are on the r²SCAN+rVV10 structures. Of the checks against measurements that bear on such cells, HSE06 passed 1 and missed none, as the members' records say. None was of a superlattice."], "members": [{"member": "(001)", "r²SCAN+rVV10": 2.91, "PBEsol": 2.55, "LDA": 2.46, "HSE06": 4.08, "dielectric-dependent hybrid": 4.32}, {"member": "(100)", "note": "Its own record lists a doubt.", "r²SCAN+rVV10": 3.17, "PBEsol": 2.79, "LDA": 2.75, "HSE06": 4.36, "dielectric-dependent hybrid": 4.54}], "agreement": {"margin": 0.02, "all methods": {"on_each_member's_sign": {"agree": 2, "disagree": 0}, "on_each_pair's_order": {"agree": 1, "disagree": 0}}, "PBEsol against r²SCAN+rVV10": {"on_each_member's_sign": {"agree": 2, "disagree": 0}, "on_each_pair's_order": {"agree": 1, "disagree": 0}, "mean_difference": -0.37, "mean_absolute_difference_as_percent_of_the_mean_size": 12.2, "mean_absolute_difference_in_changes_between_members_as_percent_of_their_mean_size": 7.7}, "LDA against r²SCAN+rVV10": {"on_each_member's_sign": {"agree": 2, "disagree": 0}, "on_each_pair's_order": {"agree": 1, "disagree": 0}, "mean_difference": -0.435, "mean_absolute_difference_as_percent_of_the_mean_size": 14.3, "mean_absolute_difference_in_changes_between_members_as_percent_of_their_mean_size": 11.5}, "HSE06 against r²SCAN+rVV10": {"on_each_member's_sign": {"agree": 2, "disagree": 0}, "on_each_pair's_order": {"agree": 1, "disagree": 0}, "mean_difference": 1.18, "mean_absolute_difference_as_percent_of_the_mean_size": 38.8, "mean_absolute_difference_in_changes_between_members_as_percent_of_their_mean_size": 7.7}, "dielectric-dependent hybrid against r²SCAN+rVV10": {"on_each_member's_sign": {"agree": 2, "disagree": 0}, "on_each_pair's_order": {"agree": 1, "disagree": 0}, "mean_difference": 1.39, "mean_absolute_difference_as_percent_of_the_mean_size": 45.7, "mean_absolute_difference_in_changes_between_members_as_percent_of_their_mean_size": 15.4}}}]}